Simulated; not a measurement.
{"formula": "YMgCo2Ni2", "space_group": "Imm2", "property": "plasma frequency and Fermi velocity", "method": {"name": "r²SCAN", "program": "The DFT code and BoltzTraP2 26.3.1", "known_error": "In our tests on 28 metals, its plasma frequencies missed the measured ones by 13% in the median and were mostly too high, most of all in the magnets Fe and FeSn, at 1.7 and 2.6 times the measured."}, "notes": ["BoltzTraP2 interpolated the bands from 1000 irreducible k-points. The sums over the Fermi surface are at 300 K, without spin–orbit coupling. The plasma frequency is Drude's, unscreened. All electrons are taken to have one mean free path λ, which isn't calculated. Correlations that make electrons heavier are left out.", "These are the figures of the magnetic order that is given, and can change much with that order.", "The remaining notes are on the crystal's structure and ground state.", "r²SCAN puts the magnetic metals Cr, Fe and Co too low in energy beside many of their compounds, so one that has been made can seem unstable, most of all where that element is among its competing phases.", "r²SCAN can give a metal moments that are too large, or that the real one lacks, and can choose the wrong order."], "structure": {"cell": {"a": 4.853, "b": 5.053, "c": 7.007}, "sites": [["Y", "2a", 0, 0, 0], ["Mg", "2b", 0, 0.5, 0.2438], ["Co", "4c", 0.2527, 0, 0.3727], ["Ni", "4d", 0, 0.2475, 0.6229]], "relaxed_in": "r²SCAN", "starting_structure": "a calculated one from the Materials Project"}, "values": {"plasma_frequency_eV": 3.32, "rms_fermi_velocity_1e5_m_per_s": 3.79, "resistivity_times_mean_free_path_1e-16_ohm_m2": 19.7, "lowest_plasma_frequency_eV": 3.13, "highest_plasma_frequency_eV": 3.52, "resistivity_times_mean_free_path_along_best_axis_1e-16_ohm_m2": 16.5, "resistivity_times_mean_free_path_along_worst_axis_1e-16_ohm_m2": 23.7, "spin_polarisation_of_current_percent": 61}, "ground_state": {"method": "r²SCAN", "program": "dft", "energy_above_hull_meV_per_atom": 29, "magnetic_order": "ferromagnetic"}, "notes_on_the_results": {"notes": ["The plasma frequency is 3.52 eV along a, 3.31 along c and 3.13 along b, with a root mean square of 3.32.", "The resistivity times λ is 16.5 × 10⁻¹⁶ Ω m² along a, 20.2 along c and 23.7 along b, with a harmonic mean of 19.7.", "The mean plasma frequency is 2.98 eV for the majority spin and 1.47 eV for the minority spin, which add in squares. In these sums the two spins have 0.18 and 0.24 states per eV and atom, with root-mean-square velocities of 5.23 and 2.20 × 10⁵ m/s. With one relaxation time, the current's spin polarisation is 61%, in favour of the majority spin."]}, "run_times": {"this_property": ["r²SCAN single point with band energies, 6 runs (6 atoms, 1,440 k-points, spin-polarised): from 27 s (bands at 171 k-points) to 41 s (bands at 500 k-points) on 16 vCPUs (AMD EPYC), summing to 3.5 min.", "BoltzTraP2, band interpolation and Boltzmann transport, 3 runs (6 atoms, 11 bands): from 9 s (171 irreducible k-points) to 16 s (1,000 irreducible k-points) on 4 vCPUs (AMD EPYC), summing to 35 s.", "Together these used 58 vCPU-minutes."]}}